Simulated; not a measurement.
{"formula": "Y3AsO7", "space_group": "Cmcm", "property": "electric field gradients and quadrupole couplings", "method": {"name": "r²SCAN", "program": "dft", "known_error": "In our tests on 74 crystals, 83 quadrupole couplings of various elements lay typically 10% from the measured ones, and within 25% four times in five, though small ones can be far off."}, "notes": ["The gradients are for atoms at rest. Vzz is the tensor's principal value of largest size. A coupling is the size of eQVzz/h, for the isotope's tabulated quadrupole moment Q (Stone, IAEA, INDC(NDS)-0833, 2021). A site's number counts its element's sites in the structure's order.", "The remaining notes are on the crystal's structure and ground state.", "The gap in r²SCAN is typically 20 to 30% too narrow, by our tests."], "caution": "Some of these results are doubtful; see the notes after them.", "values": {"sites": {"Y1": {"Vzz_1e21_V_per_m2": -13.6, "asymmetry": 0.92}, "Y2": {"Vzz_1e21_V_per_m2": -9.31, "asymmetry": 0.35}, "As": {"Vzz_1e21_V_per_m2": 10.6, "asymmetry": 0.09, "Vzz_axis": "towards a neighbouring O", "isotope": "75As", "quadrupole_coupling_size_MHz": 79.7, "highest_NQR_line_MHz": 39.9}, "O1": {"Vzz_1e21_V_per_m2": 2.64, "asymmetry": 0.92, "isotope": "17O", "quadrupole_coupling_size_MHz": 1.64, "highest_NQR_line_MHz": 0.438}, "O2": {"Vzz_1e21_V_per_m2": 11.1, "asymmetry": 0.77, "isotope": "17O", "quadrupole_coupling_size_MHz": 6.84, "highest_NQR_line_MHz": 1.88}, "O3": {"Vzz_1e21_V_per_m2": 1.04, "asymmetry": 0.21, "isotope": "17O", "quadrupole_coupling_size_MHz": 0.643, "highest_NQR_line_MHz": 0.191}, "O4": {"Vzz_1e21_V_per_m2": 10.8, "asymmetry": 0.1, "isotope": "17O", "quadrupole_coupling_size_MHz": 6.68, "highest_NQR_line_MHz": 2.0}}}, "structure": {"cell": {"a": 7.271, "b": 10.278, "c": 7.287}, "sites": [["Y", "4a", 0, 0, 0], ["Y", "8g", 0.2334, 0.2683, 0.25], ["As", "4b", 0, 0.5, 0], ["O", "4c", 0, 0.1363, 0.25], ["O", "4c", 0, 0.4428, 0.25], ["O", "4c", 0, 0.8704, 0.25], ["O", "16h", 0.183, 0.3795, 0.5289]], "relaxed_in": "r²SCAN", "starting_structure": "a guess, made by putting other elements into another crystal's structure, and relaxing or resizing it with learned potentials"}, "ground_state": {"method": "r²SCAN", "program": "dft", "energy_above_hull_meV_per_atom": 33, "magnetic_order": "none"}, "notes_on_the_results": {"notes": ["Among the atoms of As, Vzz lies along 2 different directions.", "By Löwdin's projections, As's p orbital along the axis of Vzz holds 0.65 electrons, and the two across it 0.67 each on average. These counts move charge from anions to cations, so they compare only between sites with like neighbours, and to about 0.03 electron. In our tests an imbalance of under 0.2 electron followed the gradient poorly.", "Where the asymmetry is near 1, Vzz's sign and axis say little."]}, "run_times": {"this_property": ["r²SCAN single point with electric field gradients (22 atoms, 144 k-points): 19 s on 4 vCPUs (AMD EPYC).", "r²SCAN single point (22 atoms, 144 k-points): 29 s on 4 vCPUs (AMD EPYC).", "Together these used 3.2 vCPU-minutes."]}}